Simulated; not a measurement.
{"formula": "Rh7Ir3", "space_group": "C2/m", "property": "orbital make-up of the electronic states", "method": {"name": "r²SCAN, with Löwdin's projections of the states", "program": "our DFT code", "known_error": "In our tests on 61 crystals, our DFT code and VASP agreed within 0.05 eV on a centre and 1 point on a share nine times in ten, but another choice of orbitals often changes a share by 10 to 60% of itself, and typically moves a centre by 0.1 eV, or by 0.3 for an early metal's d and 0.7 for a metal's p."}, "notes": ["Our DFT code projects the states on free atoms' orbitals, made orthogonal by Löwdin's method, and our own script averages over energy, so counts and shares are approximate.", "A shell's centre is the mean energy of the middle 80% of its filled states, over all its element's atoms, and its marks are the means around their 10% and 90% points. Its count includes its share of the bonds, so a formally empty shell has one too.", "Energies are from the Fermi level, and states are counted down to −12 eV. A shell may have gaps between its marks, so its centre is a mean and needn't be a level. Weight in a distant band can pull a mark far out, and the centre too.", "Densities of states are of both spins, and are converged to about 5%, except beside narrow peaks and in dips. Those at the Fermi level are averaged over about 0.1 eV, so beside a steep edge they take in its tail.", "The rest of the states lies in shells that aren't named, such as most elements' outer s, or in no orbital, as between the atoms. Most metals' empty p shells aren't projected on, so their neighbours' counts and shares take in part of that weight.", "These states are calculated without spin–orbit coupling, which would split Ir 5d."], "values": {"filled_shells": {"Rh 4d": {"electrons_per_atom": 8.1, "centre_eV": -3.28, "lower_mark_eV": -5.9, "upper_mark_eV": -0.8}, "Ir 5d": {"electrons_per_atom": 7.8, "centre_eV": -3.65, "lower_mark_eV": -6.1, "upper_mark_eV": -0.8}}, "states_at_the_fermi_level_per_eV_per_atom": 1.13, "mean_states_per_eV_per_atom_in_ranges_from_the_fermi_level": {"−1.5 to 0 eV": 1.13, "−0.3 to 0 eV": 1.07, "0 to 0.3 eV": 1.26, "0 to 1.5 eV": 1.08}, "shares_at_the_fermi_level_percent": {"Rh 4d": 67, "Ir 5d": 28, "the rest": 5}, "states_at_the_fermi_level_per_eV_per_atom_of_its_element": {"Rh 4d": 1.08, "Ir 5d": 1.06}}, "structure": {"cell": {"a": 13.745, "b": 3.811, "c": 5.392, "beta": 101.24}, "sites": [["Rh", "2a", 0, 0, 0], ["Rh", "4i", 0.1994, 0, 0.5995], ["Rh", "4i", 0.3995, 0, 0.1997], ["Rh", "4i", 0.4009, 0, 0.7009], ["Ir", "2c", 0, 0, 0.5], ["Ir", "4i", 0.2012, 0, 0.1003]], "relaxed_in": "r²SCAN", "starting_structure": "a calculated one from the Alexandria database"}, "ground_state": {"method": "r²SCAN", "program": "our DFT code", "energy_above_hull_meV_per_atom": 9, "magnetic_order": "none"}, "notes_on_the_results": {"notes": ["Within 1.5 eV of the Fermi level the density of states, per eV and atom and averaged over about 0.1 eV, is highest (1.62) at +0.50 eV. Within 1.5 eV of the Fermi level it is lowest (0.29) at the upper end of that range."]}, "run_times": {"this_property": ["Our DFT code, r²SCAN single point with density of states (10 atoms, 700 k-points, 4,212-point k-mesh for the density of states): 1.9 min on 16 vCPUs (Intel Xeon)."]}}